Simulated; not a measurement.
{"formula": "TiH", "space_group": "P4_2/mmc", "property": "phonon spectrum", "method": {"name": "harmonic phonons by finite displacements in r²SCAN", "program": "The DFT code for the forces and phonopy 4.13 for the interpolation, with our own scripts for the force constants and sums", "known_error": "In our tests on crystals that r²SCAN makes metals without moments, the entropy at 298 K was typically 2% from the measured one and at worst 13% too low (13 crystals), the highest optical frequency at Γ, without any longitudinal shift, typically 4% and at worst 14% (14), and the zone's boundary wasn't tested."}, "notes": ["The force constants are from frozen waves at 10 distinct wavevectors, on a superlattice that is at least 11 Å across.", "The electrons are smeared by 0.15 eV, which weakens any anomaly that comes from the Fermi surface.", "The sums over the modes are given whether or not the crystal survives to each temperature, and leave out anharmonicity, thermal expansion and the electrons' part.", "The k-points can move a metal's low modes far: in our tests a denser mesh raised one by half in one metal, and made a large imaginary one real in another.", "An instability that the Fermi surface causes between the calculated wavevectors could be missed, as could a weak one to a uniform strain.", "The Debye temperature is that of a Debye spectrum with the same mean frequency, and can lie far from the usual one, which rests on the sound waves.", "The dispersion's lines are in the reciprocal axes of the conventional cell, and run from Γ up to the wave that doubles the primitive cell. A point with * is interpolated, which is least sure for the lowest branches, and can make a real mode imaginary."], "values": {"has_imaginary_modes": false, "highest_frequency_cm-1": 1449, "optical_frequencies_at_gamma_cm-1": [206, 206, 238, 1307, 1307, 1330, 1334, 1334, 1447], "frequencies_at_zone_boundary_cm-1": {"X": [103, 116, 168, 207, 219, 310, 1279, 1309, 1331, 1336, 1359, 1433], "R": [113, 138, 167, 205, 223, 348, 1268, 1292, 1350, 1359, 1365, 1434], "Z": [129, 129, 145, 145, 241, 241, 1291, 1291, 1339, 1339, 1401, 1401], "M": [184, 184, 230, 244, 274, 394, 1286, 1286, 1345, 1345, 1390, 1410], "A": [197, 197, 203, 203, 336, 336, 1278, 1278, 1348, 1348, 1406, 1406]}, "dispersion_cm-1": {"(ζ, 0, 0)": {"ζ = 0": [0, 0, 0, 206, 206, 238, 1307, 1307, 1330, 1334, 1334, 1447], "ζ = 1/8*": [17, 38, 100, 195, 210, 247, 1307, 1309, 1314, 1335, 1346, 1448], "ζ = 1/4*": [46, 81, 168, 174, 236, 257, 1296, 1307, 1315, 1334, 1355, 1448], "ζ = 3/8*": [79, 131, 138, 200, 244, 287, 1283, 1308, 1327, 1332, 1358, 1440], "ζ = 1/2": [103, 116, 168, 207, 219, 310, 1279, 1309, 1331, 1336, 1359, 1433]}, "(ζ, ζ, 0)": {"ζ = 0": [0, 0, 0, 206, 206, 238, 1307, 1307, 1330, 1334, 1334, 1447], "ζ = 1/8*": [56, 94, 108, 183, 221, 247, 1301, 1308, 1314, 1329, 1355, 1449], "ζ = 1/4": [137, 171, 182, 187, 216, 282, 1287, 1297, 1313, 1326, 1374, 1445], "ζ = 3/8*": [186, 190, 212, 230, 247, 360, 1284, 1295, 1320, 1339, 1386, 1428], "ζ = 1/2": [184, 184, 230, 244, 274, 394, 1286, 1286, 1345, 1345, 1390, 1410]}, "(0, 0, ζ)": {"ζ = 0": [0, 0, 0, 206, 206, 238, 1307, 1307, 1330, 1334, 1334, 1447], "ζ = 1/8*": [35, 35, 79, 201, 201, 243, 1304, 1304, 1336, 1336, 1337, 1444], "ζ = 1/4*": [70, 70, 150, 187, 187, 253, 1298, 1298, 1338, 1338, 1354, 1435], "ζ = 3/8*": [104, 104, 166, 166, 206, 256, 1293, 1293, 1339, 1339, 1377, 1421], "ζ = 1/2": [129, 129, 145, 145, 241, 241, 1291, 1291, 1339, 1339, 1401, 1401]}}, "density_of_states": {"bin_width_cm-1": 100, "percent_of_modes": [3, 24, 19, 5, 0, 0, 0, 0, 0, 0, 0, 0, 11, 31, 9]}, "mean_frequency_cm-1": 772, "mean_frequency_by_element_cm-1": {"Ti": 212, "H": 1332}, "debye_temperature_of_the_mean_frequency_K": 1481, "widest_gap_cm-1": 874, "branch_groups": [{"branches": 6, "range_cm-1": [0, 394], "kinetic_energy_percent": {"Ti": 99}}, {"branches": 6, "range_cm-1": [1268, 1449], "kinetic_energy_percent": {"H": 99}}], "zero_point_energy_meV_per_atom": 143.6, "vibrational_free_energy_meV_per_atom": {"50 K": 143, "100 K": 142, "200 K": 135, "298 K": 123, "600 K": 61, "1000 K": -63}, "vibrational_entropy_J_per_K_mol_atoms": {"50 K": 0.7, "100 K": 3.7, "200 K": 9.7, "298 K": 14.3, "600 K": 24.6, "1000 K": 34.8}, "isochoric_heat_capacity_J_per_K_mol_atoms": {"50 K": 2.1, "100 K": 6.7, "200 K": 10.5, "298 K": 12.3, "600 K": 17.8, "1000 K": 21.6}, "isochoric_specific_heat_at_298_K_J_per_g_K": 0.503, "mean_on_site_force_constant_N_per_m": {"Ti": 172, "H": 106}, "rms_displacement_along_one_axis_at_298_K_Å": {"Ti": 0.081, "H": 0.129}, "rms_displacement_along_one_axis_at_0_K_Å": {"Ti": 0.045, "H": 0.116}, "rms_displacement_by_axis_at_298_K_Å": {"Ti": {"c": 0.076, "perpendicular to c": 0.083}, "H": {"c": 0.123, "perpendicular to c": 0.132}}}, "structure": {"cell": {"a": 2.947, "c": 4.559}, "sites": [["Ti", "2c", 0, 0.5, 0], ["H", "2e", 0, 0, 0.25]], "relaxed_in": "r²SCAN", "starting_structure": "a calculated one from the Materials Project"}, "ground_state": {"method": "r²SCAN", "program": "dft", "energy_above_hull_meV_per_atom": 0, "magnetic_order": "none"}, "notes_on_the_results": {"notes": ["The zone's boundary is listed only where a wave doubles the cell. The softest mode there has 97% of its kinetic energy on Ti, and moves the atoms mostly perpendicular to c. Ti moves furthest."]}, "run_times": {"this_property": ["r²SCAN single point (4 atoms, 4,000 k-points): 15 s on 4 vCPUs (Intel Xeon).", "r²SCAN single point, 25 runs: from 22 s (8 atoms, 2,000 k-points) to 1.7 min (16 atoms, 1,000 k-points) on 16 vCPUs, summing to 24 min.", "phonopy, phonon spectrum and thermal properties from given force constants (4 atoms): 1 s on 4 vCPUs (AMD EPYC).", "phonopy, phonon density of states from given force constants (4 atoms): 1 s on 4 vCPUs (AMD EPYC).", "phonopy, phonon dispersion from given force constants (4 atoms): 1 s on 4 vCPUs (AMD EPYC).", "Together these used 6.4 vCPU-hours."]}}